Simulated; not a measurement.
{"fragment": "Al(CH3)2", "formula": "AlC2H6", "face": "CoAl(110)", "about": "Part of a network of reactions for the thermal atomic layer deposition of CoAl on itself. The slab was cut from the crystal at rev-vdW-DF2's lattice (a = 2.839 Å), and is 6.2 Å thick, with its lowest 50% of atoms held and Al and Co outermost. It's the face that NiAl and RhAl have lowest in rev-vdW-DF2, and its surface energy is 5% above that of CoAl's own lowest, (210), at the middle of the film's range of chemical potentials. In rev-vdW-DF2's tests of this slab with Cl, CO and an adatom, a finer k-mesh than the energies' moved an energy of adsorption by up to 0.02 eV (0.8%), a wider cell (where the site was the same) by 0.006 eV (0.3%), and more held layers by 0.04 eV (1.9%), where the percentages are of those energies' mean size. The clean slab has no moment in rev-vdW-DF2, but r²SCAN+rVV10 has a magnetic state that is 41 meV an atom lower, which isn't used.", "method": "Plane-wave PAW DFT. rev-vdW-DF2 made the structures and vibrations, from starts that learned potentials proposed, and r²SCAN+rVV10, optB88-vdW and RPBE are single points on those structures. optB88-vdW is close kin to rev-vdW-DF2, so their agreement shows little, and RPBE has no dispersion, so it binds large fragments too weakly. A star marks what is adsorbed. Each fragment is alone in its cell on a clean face, where a film that grows is crowded and rough. Energies are electronic, with no zero-point energy unless they say so. The slab is Al32Co32, with its lowest 32 atoms held, in a cell of 0.91 nm² by 22.5 Å, with a dipole correction. Its k-mesh is 2×2 shifted for structures and 3×3 shifted for energies, which are extrapolated from a Gaussian smearing of 0.2 eV. Each energy had a search for lower electronic states. rev-vdW-DF2's also tested for a magnet, and the other methods have spin only where it found one. Free molecules and solids were relaxed in rev-vdW-DF2 too, in cells and meshes of their own, and each method has one cutoff for them and the slab. Atoms count as bonded within 1.22 times the sum of their covalent radii plus 0.1 Å, and hollows of different stacking aren't told apart. Wavenumbers are with the slab held still, so by the reduced mass the stretch of a bond to one of its atoms is too low, by up to about half where that atom is much the lighter.", "search": "The learned potential PET-MAD relaxed 112 starts, which were made by docking it at random sites. It then tried 64 changes to the lowest. Another learned potential relaxed 144 more starts. DFT relaxed 5 of the proposed structures.", "known_errors": ["Against 9 binding energies of H, O and small molecules on Ru, Rh and Ir, derived from measurements, the mean absolute error was 0.33 eV (29% of the mean size) in rev-vdW-DF2, 0.49 (43%) in r²SCAN+rVV10, 0.33 (29%) in optB88-vdW and 0.29 (25%) in RPBE. In rev-vdW-DF2, all of them were too strong. RPBE's error is mostly that of NH₃ and two alkanes, which it binds too weakly or not at all. In rev-vdW-DF2, 7 differences between them of over 0.2 eV (0.61 on average) were 25% off, and 100% had the right sign. So rev-vdW-DF2 missed our pass mark (0.2 eV and 25%, with differences under 50% off and 85% right in sign). Trends between faces are barely tested. No measured case had a halogen, a precursor or a large ligand, or was on Mo or a compound.", "In all 26 whole reactions that were checked against tabulated enthalpies (of metal halides, carbonyls and RuO₄), all four methods put the way from the gaseous precursor to the film too far uphill, by a mean 1.6 to 1.9 eV a molecule (47% to 57% of the mean size). Their spread doesn't show this error, and how it's shared among the steps is unknown.", "A random 75 early fragments were searched again, about three times as hard and from another seed. In rev-vdW-DF2 that found a state over 0.1 eV lower (3% of a mean formation energy) in 6 of them, by at most 0.8 eV. The larger ones among them had had about 50 to 65 starts on PET-MAD, where later ones have 112."], "first_starts_that_became_something_else_on_PET-MAD": {"Al(CH3)* + CH3*": 29}, "formation_energy_eV": {"reaction": "Al(solid) + 2 CH4(g) → Al(CH3)2* + H2(g)", "rev-vdW-DF2": -0.07, "r²SCAN+rVV10": -0.03, "optB88-vdW": -0.21, "RPBE": 0.56, "range": "0.77 eV, 354% of their mean size (0.18 eV without RPBE)", "signs": "differ, but only by RPBE's"}, "in_rev-vdW-DF2": {"bonded": "Al to 2 Al and 2 Co", "bonds_to_the_slab_Å": {"Al1–Co(s)": [2.57, 2.58], "Al1–Al(s)": [2.87, 2.87]}, "own_bonds_Å": {"Al1–C2": 1.99, "C2–H3": 1.1, "C2–H4": 1.1, "C2–H5": 1.1, "Al1–C6": 1.99, "C6–H7": 1.1, "C6–H8": 1.1, "C6–H9": 1.1}, "bader_charge_e": 0.44, "bader_charges_e": {"Al1": 1.91, "C2": -0.71, "H3": 0.0, "H4": -0.0, "H5": -0.02, "C6": -0.71, "H7": 0.0, "H8": -0.02, "H9": 0.0}, "work_function_eV": {"clean": 5.0, "with_it": 4.99}, "d_band_centre_of_the_bonded_atoms_when_clean_eV": -0.72, "largest_move_of_a_slab_atom_Å": 0.04, "wavenumbers_cm-1": "41 52 62 86 98 142 145 148 219 550 556 560 599 629 707 1160 1169 1378 1380 1386 1394 2901 2902 2976 2978 2980 2981", "structure_Å": "Al1 0.00 0.00 1.99; C2 -1.33 0.95 3.13; H3 -0.77 1.65 3.78; H4 -1.81 0.20 3.78; H5 -2.13 1.53 2.64; C6 1.33 -0.94 3.13; H7 1.81 -0.19 3.78; H8 2.13 -1.52 2.64; H9 0.78 -1.64 3.79; Al(s) -1.66 1.18 -0.03; Al(s) 1.67 -1.17 -0.03; Co(s) 0.81 1.15 -0.17; Co(s) -0.80 -1.14 -0.17"}, "doubts": ["Some of these results are doubtful; see the notes after them."], "notes_on_the_results": {"doubts": ["In DFT 3 of its 5 starts didn't stay whole, and the lowest of those became Al(CH3)* + CH3*, so this minimum may be a high and short-lived one, whose energy is no guide to how strongly the face binds it."]}, "run_times": ["a search for a fragment's poses with the learned potential PET-MAD (73 atoms): 508 s on 16 vCPUs (AMD EPYC).", "relaxations with a learned potential, and not DFT (73 atoms): 34 s on one shared H100.", "rev-vdW-DF2 relaxation of a slab, 6 runs (64 to 73 atoms): 17 to 155 s each on 16 vCPUs (AMD EPYC).", "rev-vdW-DF2 single point on a slab, with a search for lower electronic states, 3 runs (64 to 73 atoms): 11 to 382 s each on 16 vCPUs (AMD EPYC).", "r²SCAN+rVV10 single point on a slab, with a search for lower electronic states, 2 runs (64 to 73 atoms): 62 to 126 s each on 16 vCPUs (AMD EPYC).", "optB88-vdW single point on a slab, with a search for lower electronic states, 2 runs (64 to 73 atoms): 23 to 60 s each on 16 vCPUs (AMD EPYC).", "RPBE single point on a slab, with a search for lower electronic states, 2 runs (64 to 73 atoms): 15 to 34 s each on 16 vCPUs (AMD EPYC).", "rev-vdW-DF2 force constants of an adsorbate by finite differences in the DFT code, 2 runs (73 atoms): 213 to 364 s each on 16 vCPUs (AMD EPYC)."]}